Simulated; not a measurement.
{"formula": "Pt4Cu3Sb", "space_group": "I4/mmm", "property": "electric field gradients and quadrupole couplings", "method": {"name": "r²SCAN", "program": "dft", "known_error": "These runs use's own PAW data, which differ from the ground state's."}, "notes": ["The gradients are for atoms at rest. Vzz is the tensor's principal value of largest size. A coupling is the size of eQVzz/h, for the isotope's tabulated quadrupole moment Q (Stone, IAEA, INDC(NDS)-0833, 2021). A site's number counts its element's sites in the structure's order.", "Spin–orbit coupling is left out, which can move the gradients at and beside Pt and Sb. In our tests it moved some heavy elements' by next to nothing, and Bi's in Bi₂Se₃ by over half.", "We haven't compared a gradient at Pt with measurement, so the known error doesn't cover it."], "caution": "Some of these results are doubtful; see the notes after them.", "structure": {"cell": {"a": 4.019, "c": 14.358}, "sites": [["Pt", "8g", 0, 0.5, 0.1296], ["Cu", "2a", 0, 0, 0], ["Cu", "4e", 0, 0, 0.2488], ["Sb", "2b", 0, 0, 0.5]], "relaxed_in": "r²SCAN", "starting_structure": "a calculated one from the Alexandria database"}, "values": {"sites": {"Pt": {"Vzz_1e21_V_per_m2": -14.4, "asymmetry": 0.77, "Vzz_axis": "at right angles to c"}, "Cu1": {"Vzz_1e21_V_per_m2": -5.28, "asymmetry": 0.0, "isotope": "63Cu", "quadrupole_coupling_size_MHz": 28.1, "highest_NQR_line_MHz": 14.0}, "Cu2": {"Vzz_1e21_V_per_m2": null}, "Sb": {"Vzz_1e21_V_per_m2": -5.94, "asymmetry": 0.0, "isotope": "121Sb", "quadrupole_coupling_size_MHz": 78.0, "highest_NQR_line_MHz": 23.4}}}, "ground_state": {"method": "r²SCAN", "program": "dft", "energy_above_hull_meV_per_atom": 23, "magnetic_order": "none"}, "notes_on_the_results": {"notes": ["In 10²¹ V/m², Vzz comes out as −0.17 (asymmetry 0.00) at Cu2. That isn't given as a value, since it changes much with the k-points.", "By Löwdin's projections in the DFT code, Pt's d orbitals hold 9.16 electrons, and dxy + dx²−y² − (dxz + dyz)/2 − dz² is −0.03, with z along the axis of Vzz. These counts move charge from anions to cations, so they compare only between sites with like neighbours, and to about 0.03 electron. A positive imbalance makes Vzz more positive, but uneven p orbitals, which aren't counted, often outweigh it.", "The gradient at Pt is what is left of large parts that cancel.", "At Cu1 and Sb, a coarser mesh of k-points may change the gradient by up to a quarter, or by 0.04 × 10²¹ V/m² where it is small."]}, "run_times": {"this_property": ["r²SCAN single point with electric field gradients (8 atoms, 3,200 k-points): 49 s on 4 vCPUs (Intel Xeon).", "r²SCAN single point with electric field gradients on a coarser k-mesh as a check (8 atoms, 1,728 k-points): 74 s on 4 vCPUs (Intel Xeon).", "r²SCAN single point (8 atoms, 800 k-points): 27 s on 4 vCPUs (AMD EPYC).", "Together these used 10 vCPU-minutes."]}}